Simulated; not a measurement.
{"formula": "Rb2GdScS4", "space_group": "P-3m1", "property": "magnetocrystalline anisotropy and orbital moments", "method": {"name": "r²SCAN with spin–orbit coupling, in the projected form, by second variation, and then self-consistently", "program": "dft", "known_error": "On insulators of Gd and Eu in our tests, the results that passed our checks missed the measured anisotropy by up to 0.4 meV for each such atom. r²SCAN has no unique form for spins that can tilt. On 60 random magnets with small cells, in the DFT code but with older PAW data and coarser k-meshes, the spin–orbit part in its multicollinear form, which we trust less, differed from the projected form's by a median of 21%, and had the other sign for 6."}, "notes": ["These values belong to the calculated collinear order, which may well not be the real one, and another order would have others.", "A half-filled f shell has next to no orbital moment, so its own anisotropy is small. In our tests on gadolinium and on compounds of it and of europium, the results that passed our checks missed the measured anisotropy by up to 0.4 meV for each such atom in insulators, in r²SCAN, and by up to 1.8 in metals, in PBEsol.", "The anisotropy is for 0 K, and includes the dipolar energy. We haven't tested the orbital moments against measurements.", "The remaining notes are on the crystal's structure and ground state.", "The gap in r²SCAN+rVV10 is typically 20 to 30% too narrow, by our tests.", "r²SCAN+rVV10 can choose the wrong magnetic order, or give one to a crystal that really has none."], "values": {"anisotropy_constant_MJ_per_m3": 0.0058, "anisotropy_energy_meV_per_magnetic_atom": 0.0075, "easy_axis": "a", "hard_axis": "[0.50 1 −0.01]", "direction_is_clear_of_the_known_error": false, "orbital_moments_μB": {"spins along a": {"Gd": 0.017}, "spins along [0.05 0.10 1]": {"Gd": 0.017}}}, "structure": {"cell": {"a": 3.959, "c": 15.172}, "sites": [["Rb", "2d", "1/3", "2/3", 0.2561], ["Gd", "1a", 0, 0, 0], ["Sc", "1b", 0, 0, 0.5], ["S", "2d", "1/3", "2/3", 0.5889], ["S", "2d", "1/3", "2/3", 0.8984]], "relaxed_in": "r²SCAN+rVV10", "starting_structure": "a calculated one from the Open Quantum Materials Database"}, "ground_state": {"method": "r²SCAN+rVV10", "program": "dft", "energy_above_hull_meV_per_atom": 18, "magnetic_order": "antiferromagnetic"}, "notes_on_the_results": {"notes": ["In the calculated order, spins are opposed in 2/3 of the Gd–Gd pairs at 3.96 Å. The real crystal's pattern can be another.", "Spin–orbit coupling is added to the collinear state by second variation, and then self-consistently. In r²SCAN the spin moments within atomic spheres are Gd ±6.96 μB. Without spin–orbit coupling, and on a rough k-mesh, the gap is about 2.4 eV. With the coupling, the narrowest in the self-consistent runs is 2.34 eV.", "The easiest direction comes out as a. Spins along [0.05 0.10 1] cost 0.0075 meV per magnetic atom more, and along [0.50 1 −0.01], the hardest, 0.2389. The barrier between the first two is K = 0.0058 MJ/m³. K is less than semilocal functionals can miss by for half-filled f shells, so which direction is easier isn't settled. The order has less symmetry than the crystal, and this is for the domain whose spins are reversed by the shortest step along [110] and kept by that along a.", "In meV per magnetic atom, the energy along [0.05 0.10 1] less that along a is made of −0.042 from spin–orbit coupling in second variation, +0.002 from making it self-consistent and +0.048 from the dipolar fields between the atoms (without a sample's shape). Half the change in each element's spin–orbit energy is Rb +0.002, Gd −0.031, Sc +0.000, S −0.010. That splits what two elements cause together equally between them, and would add up to the first part if second order were exact.", "Orbital moments are means over a site's atoms, projected on orthogonalised (Löwdin) atomic orbitals, in second variation, and positive where parallel to the atom's spin.", "The dipolar part is summed over the spin density of the run without spin–orbit coupling. It leaves out each atom's field on itself, taking an atom to be all the points that lie nearest to it.", "In its projected form, r²SCAN sees the spin density only along the direction that is being tested, so a tilt of the spins away from that direction has no exchange field.", "The finest k-mesh has 288 points, with a smearing of 0.05 eV. The directions are compared by their free energies at that smearing. The PAW data and the cutoff, of 429 eV, are the defaults of the DFT code."]}, "run_times": {"this_property": ["r²SCAN single point (16 atoms, 36 k-points, spin-polarised): 10 s on 16 vCPUs (Intel Xeon).", "NumPy and SciPy, dipolar sum over the spin density: 5 s on 16 vCPUs (Intel Xeon).", "r²SCAN single point with force-theorem magnetic anisotropy, continued from the converged state, 2 runs (16 atoms, 36 k-points, spin-polarised): 23 s and 74 s (288-point k-mesh for the non-self-consistent bands) on 16 vCPUs (Intel Xeon).", "r²SCAN+SOC single point, 4 runs (16 atoms, 288 k-points, non-collinear): 2.1 min each on 16 vCPUs (Intel Xeon), summing to 8.5 min.", "Together these used 2.8 vCPU-hours."]}}